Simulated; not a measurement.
{"formula": "Ti3Ni4Bi2Sb2", "space_group": "I-42m", "property": "elastic stiffness", "method": {"name": "r²SCAN, from the stresses under strains of about 1% with the atoms relaxed, at 0 K", "program": "dft", "known_error": "In our tests of r²SCAN on semiconductors and insulators without moments, the bulk modulus was typically 6% from the measured one (167 crystals), and the shear modulus 4%, mostly too high (57)."}, "notes": ["The constants are the independent ones, in Voigt's notation, with x along a and y in the plane of a and b.", "The first three moduli are a polycrystal's, as Hill's means of Reuss's and Voigt's bounds, and they give the sound speeds and the Debye temperature. The hydrostatic bulk modulus is a single crystal's, in the limit of zero pressure. The minimum conductivity is Cahill's estimate of what vibrations alone would carry in the same solid fully disordered, at high temperature, and isn't the crystal's.", "An elastically stable crystal can still have unstable vibrations.", "The values leave out spin–orbit coupling."], "caution": "The crystal's structure or ground state is in some doubt; see the notes after the results.", "values": {"bulk_modulus_GPa": 117, "shear_modulus_GPa": 61.7, "young_modulus_GPa": 157, "poisson_ratio": 0.28, "elastically_stable": true, "elastic_constants_GPa": {"C11": 200, "C12": 79.3, "C13": 75.4, "C33": 191, "C44": 61.0, "C66": 66.5}, "density_g_per_cm3": 8.29, "hydrostatic_bulk_modulus_GPa": 117, "bulk_modulus_bounds_GPa": [117, 117], "shear_modulus_bounds_GPa": [61.7, 61.8], "universal_anisotropy_index": 0.01, "bulk_over_shear_modulus": 1.89, "young_moduli_along_x_y_z_GPa": [156, 156, 151], "linear_compressibilities_along_x_y_z_per_TPa": [2.75, 2.75, 3.05], "longitudinal_sound_speed_km_per_s": 4.9, "transverse_sound_speed_km_per_s": 2.73, "mean_sound_speed_km_per_s": 3.04, "debye_temperature_K": 339, "minimum_lattice_thermal_conductivity_W_per_m_K": 0.81}, "structure": {"cell": {"a": 5.929, "c": 11.845}, "sites": [["Ti", "2a", 0, 0, 0], ["Ti", "4d", 0, 0.5, 0.25], ["Ni", "8i", 0.2351, 0.2351, 0.134], ["Bi", "4c", 0, 0.5, 0], ["Sb", "4e", 0, 0, 0.2635]], "relaxed_in": "r²SCAN", "starting_structure": "a calculated one from the Open Quantum Materials Database"}, "ground_state": {"method": "r²SCAN", "program": "dft", "energy_above_hull_meV_per_atom": 0, "magnetic_order": "none"}, "notes_on_the_results": {"notes": ["The remaining notes are on the crystal's structure and ground state.", "Without spin–orbit coupling, a narrow gap in r²SCAN of a compound of Sb, Te, Hg or Tl can be too wide as well as too narrow."]}, "run_times": {"this_property": ["r²SCAN relaxation in a fixed cell for the elastic constants, 5 runs (11 atoms, 245 k-points): from 25 s (3 steps) to 47 s (4 steps) on 16 vCPUs (AMD EPYC), summing to 3.0 min."]}}